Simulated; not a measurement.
{"formula": "RbNaMoO4", "space_group": "P2_1/m", "property": "electric field gradients and quadrupole couplings", "method": {"name": "r²SCAN", "program": "dft", "known_error": "In our tests on 74 crystals, 83 quadrupole couplings of various elements lay typically 10% from the measured ones, and within 25% four times in five, though small ones can be far off."}, "notes": ["The gradients are for atoms at rest. Vzz is the tensor's principal value of largest size. A coupling is the size of eQVzz/h, for the isotope's tabulated quadrupole moment Q (Stone, IAEA, INDC(NDS)-0833, 2021). A site's number counts its element's sites in the structure's order.", "The remaining notes are on the crystal's structure and ground state.", "In a wide-gap oxide of Ti, V, Nb, Ta, Mo or W, the gap in r²SCAN is typically 0 to 15% below the measured edge of absorption, by our tests."], "caution": "Some of these results are doubtful; see the notes after them.", "values": {"sites": {"Rb": {"Vzz_1e21_V_per_m2": -5.29, "asymmetry": 0.34, "isotope": "87Rb", "quadrupole_coupling_size_MHz": 17.1, "highest_NQR_line_MHz": 8.71}, "Na": {"Vzz_1e21_V_per_m2": 0.48, "asymmetry": 0.49, "Vzz_axis": "at 80° to its shortest bond (to O)", "isotope": "23Na", "quadrupole_coupling_size_MHz": 1.22, "highest_NQR_line_MHz": 0.632}, "Mo": {"Vzz_1e21_V_per_m2": -3.82, "asymmetry": 0.96, "isotope": "95Mo", "quadrupole_coupling_size_MHz": 2.03, "highest_NQR_line_MHz": 0.541}, "O1": {"Vzz_1e21_V_per_m2": 1.02, "asymmetry": 0.26, "isotope": "17O", "quadrupole_coupling_size_MHz": 0.632, "highest_NQR_line_MHz": 0.187}, "O2": {"Vzz_1e21_V_per_m2": 0.89, "asymmetry": 0.64, "isotope": "17O", "quadrupole_coupling_size_MHz": 0.551, "highest_NQR_line_MHz": 0.155}, "O3": {"Vzz_1e21_V_per_m2": 1.34, "asymmetry": 0.72, "isotope": "17O", "quadrupole_coupling_size_MHz": 0.827, "highest_NQR_line_MHz": 0.229}}}, "structure": {"cell": {"a": 6.077, "b": 6.172, "c": 7.407, "beta": 106.78}, "sites": [["Rb", "2e", 0.2222, 0.25, 0.4451], ["Na", "2e", 0.3092, 0.25, 0.9691], ["Mo", "2e", 0.7659, 0.25, 0.8419], ["O", "2e", 0.9349, 0.25, 0.6828], ["O", "2e", 0.9541, 0.25, 0.0722], ["O", "4f", 0.4212, 0.5231, 0.1954]], "relaxed_in": "r²SCAN", "starting_structure": "a calculated one from the Alexandria database"}, "ground_state": {"method": "r²SCAN", "program": "dft", "energy_above_hull_meV_per_atom": 57, "magnetic_order": "none"}, "notes_on_the_results": {"notes": ["Where the asymmetry is near 1, Vzz's sign and axis say little."]}, "run_times": {"this_property": ["r²SCAN single point with electric field gradients (14 atoms, 150 k-points): 15 s on 4 vCPUs (Intel Xeon)."]}}